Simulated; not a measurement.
{"formula": "CrFe4Pt", "space_group": "F-43m", "property": "plasma frequency and Fermi velocity", "method": {"name": "r²SCAN", "program": "The DFT code and BoltzTraP2 26.3.1", "known_error": "In our tests on 28 metals, its plasma frequencies missed the measured ones by 13% in the median and were mostly too high, most of all in the magnets Fe and FeSn, at 1.7 and 2.6 times the measured."}, "notes": ["BoltzTraP2 interpolated the bands from 220 irreducible k-points. The sums over the Fermi surface are at 300 K, without spin–orbit coupling. The plasma frequency is Drude's, unscreened. All electrons are taken to have one mean free path λ, which isn't calculated. Correlations that make electrons heavier are left out.", "These are the figures of the magnetic order that is given, and can change much with that order.", "The remaining notes are on the crystal's structure and ground state.", "r²SCAN puts the magnetic metals Cr, Fe and Co too low in energy beside many of their compounds, so one that has been made can seem unstable, most of all where that element is among its competing phases.", "r²SCAN can give a metal moments that are too large, or that the real one lacks, and can choose the wrong order."], "structure": {"cell": {"a": 6.759}, "sites": [["Cr", "4a", 0, 0, 0], ["Fe", "16e", 0.625, 0.625, 0.625], ["Pt", "4c", 0.25, 0.25, 0.25]], "relaxed_in": "r²SCAN", "starting_structure": "a calculated one from the Alexandria database"}, "values": {"plasma_frequency_eV": 3.85, "rms_fermi_velocity_1e5_m_per_s": 3.88, "resistivity_times_mean_free_path_1e-16_ohm_m2": 15.0, "spin_polarisation_of_current_percent": 26}, "ground_state": {"method": "r²SCAN", "program": "dft", "energy_above_hull_meV_per_atom": 93, "magnetic_order": "ferrimagnetic"}, "notes_on_the_results": {"notes": ["The mean plasma frequency is 3.06 eV for the majority spin and 2.34 eV for the minority spin, which add in squares. In these sums the two spins have 0.13 and 0.35 states per eV and atom, with root-mean-square velocities of 5.89 and 2.76 × 10⁵ m/s. With one relaxation time, the current's spin polarisation is 26%, in favour of the majority spin."]}, "run_times": {"this_property": ["r²SCAN single point with band energies, 2 runs (6 atoms, 11×11×11 k-mesh, spin-polarised): 17 s (bands at 45 k-points) and 27 s (bands at 104 k-points) on 4 vCPUs (AMD EPYC).", "r²SCAN single point with band energies, 3 runs (6 atoms, 11×11×11 k-mesh, spin-polarised): from 17 s (bands at 220 k-points) to 21 s (bands at 320 k-points) on 16 vCPUs, summing to 57 s.", "BoltzTraP2, band interpolation and Boltzmann transport, 3 runs (6 atoms, 11 bands): from 10 s (104 irreducible k-points) to 12 s (220 irreducible k-points) on 4 vCPUs (AMD EPYC), summing to 33 s.", "Together these used 20 vCPU-minutes."]}}